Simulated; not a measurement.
{"formula": "MgV2O6", "space_group": "C2/m", "property": "point defect", "of": {"defect": "V on Mg's site"}, "method": {"name": "DD-RSH-CAM supercell at one k-point, with the atoms held where r²SCAN left them after a search in PBEsol, and corrected for its size", "program": "VASP 6.6.1, with our DFT code for the band gap and the permittivities, and pydefect 0.10.1 for the correction", "known_error": "This sort of defect wasn't checked systematically, but donors' levels deeper than 0.1 eV were 0.4 eV from measured ones on average, and anion vacancies' 0.2 eV."}, "notes": ["Charges from +3 to −1 were calculated, in a supercell of 72 atoms whose images lie 9.7 Å apart. There, at one mean-value k-point, away from Γ, VASP relaxed 23 defect structures with PBEsol, and then, with r²SCAN, the best at each charge that the defect held. A relaxation stops, often at its first step in the second functional, once it is predicted to gain under 4 meV more in the first or 8 meV in the second, and that gain is counted. One that runs out of steps may have up to 50 meV left. The size correction (after Kumagai and Oba) uses a static permittivity of 8.1 to 19.4 by axis.", "VASP then ran DD-RSH-CAM on four of the defect's structures and on the perfect cell, with the atoms held. Those are the states that were stable in r²SCAN or might become so, and the hybrid hasn't tested any other charge. The valence-band top is the perfect cell's highest level, moved by r²SCAN's step from its k-point to the true top, and the gap of 5.4 eV is DD-RSH-CAM's by our DFT code. DD-RSH-CAM's share of exact exchange falls from 100% at short range to 21% at long range, which is the inverse of the crystal's electronic permittivity, and is half way between at 0.3 Å. Where a band edge is made of d levels whose shell isn't full, DD-RSH-CAM's gap can be far too wide: by 1 to 3 eV in the monoxides from MnO to NiO (Liu et al., 2020, J. Phys.: Condens. Matter 32, 015502). In our tests it is 0.7 eV too wide in TiO₂, whose shell is empty, and in LiCoO₂, whose cobalt has no moment, it is 6.5 eV where HSE06 gives 4.2.", "Where V has a partly filled d or f shell, its levels are less sure, since its structures and spins are r²SCAN's, and a hybrid too can misplace such a shell.", "Only the nearest neighbours are listed, so longer bonds may be left out.", "The remaining notes are on the crystal's structure and ground state.", "A real form can lie above another if it is made at high pressure or temperature. DFT can also misrank two forms, as r²SCAN puts rutile above anatase, and hcp Co above bcc.", "In our tests on thirteen oxides of pentavalent V, the gap in r²SCAN was from 13% narrower than the measured one to 30% wider, and more often wider."], "caution": "Some of these results are doubtful; see the notes after them.", "values": {"host_band_gap_eV": 5.38, "stable_charges": null, "transition_levels": [{"charges": "+3/+2", "above_valence_band_eV": null, "below_conduction_band_eV": null}, {"charges": "+2/+1", "above_valence_band_eV": null, "below_conduction_band_eV": null}, {"charges": "+1/0", "above_valence_band_eV": 3.06, "below_conduction_band_eV": 2.32}]}, "structure": {"cell": {"a": 9.327, "b": 3.439, "c": 6.784, "beta": 111.58}, "sites": [["Mg", "2a", 0, 0, 0], ["V", "4i", 0.1952, 0, 0.6596], ["O", "4i", 0.0416, 0, 0.7267], ["O", "4i", 0.3085, 0, 0.4364], ["O", "4i", 0.3488, 0, 0.8853]], "relaxed_in": "r²SCAN", "starting_structure": "a measured one from the Crystallography Open Database"}, "ground_state": {"method": "r²SCAN", "program": "our DFT code", "energy_above_hull_meV_per_atom": 13, "magnetic_order": "none"}, "notes_on_the_results": {"notes": ["The study in r²SCAN has these doubts. A separate search, for the crystal's doping limits, found this defect lower, with a formation energy at the valence-band top of −5.99 eV at a charge of +3. So which charges are stable isn't settled, nor is any level or energy that this undercuts. The hybrid ran only on its structures, so a level beside a charge of +3 and +2 isn't settled here either.", "As the Fermi level rises through the gap, the defect's charge seems to go from +3 to +2, then +1, then 0. (+3/+2) isn't settled, and came out 0.37 eV above the valence-band top and 5.01 eV below the conduction-band bottom. (+2/+1) isn't settled, and came out 2.00 eV above the valence-band top and 3.38 eV below the conduction-band bottom. (+1/0) lies 3.06 eV above the valence-band top and 2.32 eV below the conduction-band bottom. No negative state was found to be stable in the gap.", "Counting from the valence-band top, the study from r²SCAN's energies, in HSE06's gap of 4.2 eV, has (+3/+2) at 1.15 eV; (+2/+1) at 2.02 eV; (+1/0) at 3.00 eV. That puts (+3/+2) 3.01 eV, (+2/+1) 2.13 eV and (+1/0) 1.15 eV below HSE06's conduction-band bottom. Not all of that study's levels are settled.", "At a charge of +3, it has 6 O at 1.85 to 1.97 Å, where Mg had 6 O at 2.03 to 2.18 Å. At a charge of +2, with one unpaired electron and 78% of the atoms' spin on one V, it has 6 O at 1.85 to 2.01 Å, where Mg had 6 O at 2.03 to 2.18 Å. At a charge of +1, with two unpaired electrons and 74% of the atoms' spin on one V, it has 6 O at 1.91 to 2.04 Å, where Mg had 6 O at 2.03 to 2.18 Å. At a charge of 0, with three unpaired electrons and 89% of the atoms' spin on two V, it has 6 O at 1.95 to 2.09 Å, where Mg had 6 O at 2.03 to 2.18 Å.", "At a charge of 0, DD-RSH-CAM leaves a force of 5.1 eV/Å, net of any in the perfect cell, on an atom, so that state might gain up to some tenths of an eV by relaxing.", "The remaining notes are on the crystal's structure and ground state.", "The crystal lies 13 meV per atom above another structure of this formula, one built by analogy with a form of NiV₂O₆, in space group C2/c."]}, "run_times": {"this_property": ["Our DFT code, r²SCAN DFPT permittivity and Born charges with their ground state (9 atoms, 108 k-points, 108-point k-mesh for the density and further k-points of its own for the field's response): 5 s on 16 vCPUs (AMD EPYC).", "Our DFT code, RPA@r²SCAN dielectric matrix at one q-point with its ground state (9 atoms, 9 k-points, 908 empty bands, 150 eV screening cutoff): 9 s on 16 vCPUs (AMD EPYC).", "Our DFT code, DD-RSH-CAM single point (9 atoms, 108 k-points): 33 s on 16 vCPUs (AMD EPYC).", "Our DFT code, DD-RSH-CAM's screened stand-in single point with band energies (9 atoms, 108 k-points, bands at 6 k-points): 65 s on 16 vCPUs (AMD EPYC).", "Our DFT code, r²SCAN single point (9 atoms, 108 k-points): 7 s on 4 vCPUs (AMD EPYC).", "Our DFT code, HSE06 single point with band energies (9 atoms, 108 k-points, bands at 6 k-points): 45 s on 16 vCPUs (AMD EPYC).", "Our DFT code, r²SCAN single point with band energies (9 atoms, 240 k-points, bands at 4 k-points): 8 s on 4 vCPUs (AMD EPYC).", "Our DFT code, r²SCAN DFPT Γ-point phonons, permittivity and Born charges with their ground state (9 atoms, 108 k-points, 108-point k-mesh for the density and further k-points of its own for the field's response): 13 s on 16 vCPUs (AMD EPYC).", "pydefect, finite-size charge corrections, 26 runs: 2 to 4 s each on 4 vCPUs, summing to 58 s.", "Its runs, timed or not, include those on the perfect crystal, and the semilocal search for the defect's structures."]}}